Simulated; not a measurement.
{"formula": "Fe5CoPt2", "space_group": "I4/mmm", "property": "optical response and colour of a metal", "method": {"name": "r²SCAN", "program": "our DFT code", "known_error": "In our tests on 21 metals, its reflectance near 633 nm missed the measured one by 4 percentage points in the median, but by 19 to 28 in copper, TiN and AuAl₂, and in an earlier test by 38 in VN."}, "notes": ["The spectrum is that of independent particles, without local fields or spin–orbit coupling. The free electrons' damping isn't calculated, but taken as 0.1 eV. The transitions between bands are smeared by 0.1 eV, and their lifetimes, which would smooth peaks and dips, are left out.", "A reflectance is a flat surface's at normal incidence, and the colour is that of its mirror reflection in daylight. They and ε are means over polarisations. The film is free-standing and has that mean ε, and the sunlight is AM1.5G. The sphere is far smaller than the wavelength, and a value for a range is a mean over photon energy.", "These are the figures of the magnetic order that is given, and can change much with that order. The plasma energy and colour can be far off if the moments are false.", "The lowest plasmon is taken as the first energy at which ε₁ rises through zero with an ε₂ under 2, or under 5 if that zero is sharp.", "The remaining notes are on the crystal's structure and ground state.", "r²SCAN puts the magnetic metals Cr, Fe and Co too low in energy beside many of their compounds, so one that has been made can seem unstable, most of all where that element is among its competing phases.", "r²SCAN can give a metal moments that are too large, or that the real one lacks, and can choose the wrong order."], "structure": {"cell": {"a": 5.639, "c": 6.543}, "sites": [["Fe", "2a", 0, 0, 0], ["Fe", "8f", 0.25, 0.25, 0.25], ["Co", "2b", 0, 0, 0.5], ["Pt", "4c", 0, 0.5, 0]], "relaxed_in": "r²SCAN", "starting_structure": "a calculated one from the Alexandria database"}, "values": {"unscreened_plasma_energy_of_free_electrons_eV": 6.1, "least_unscreened_plasma_energy_over_polarisations_eV": 5.99, "polarisation_of_plasmon_and_onset": "none, as they are those of the mean ε", "lowest_plasmon_eV": null, "interband_onset_eV": null, "reflectance_percent": {"450 nm": 54, "550 nm": 55, "633 nm": 59, "650 nm": 60}, "permittivity_at_633_nm": {"ε1": -5.2, "ε2": 20}, "interband_ε2": {"0.5 eV": 69, "0.75 eV": 44, "1 eV": 28, "1.25 eV": 24, "1.5 eV": 21, "2 eV": 19, "3 eV": 15, "5 eV": 6.2}, "plasmonic_quality_−ε1/ε2_at_633_nm": 0.26, "colour_CIELAB": {"L*": 80, "a*": 2, "b*": 2, "C*": 3}, "sunlight_absorbed_by_an_opaque_piece_percent": 35, "daylight_through_a_10_nm_film_percent": 24, "width_of_hyperbolic_range_eV": 0.0, "absorption_of_a_small_sphere_in_water_um2_per_um3": {"400 to 700 nm": 15, "700 to 1350 nm": 5.0}, "mean_interband_ε2_from_800_to_2500_nm": 34}, "ground_state": {"method": "r²SCAN", "program": "our DFT code", "energy_above_hull_meV_per_atom": 55, "magnetic_order": "ferromagnetic"}, "repeats": [{"of": "a metal's optical spectrum", "report": ["Where the record gives no value, any figure that this repeat has for it isn't a value either.", "Optical spectrum by independent particles, in VASP with r²SCAN, on the structure that r²SCAN relaxed in our DFT code, without local fields or spin–orbit coupling. It takes from our DFT code what the highest bands add to ε₁. The free electrons' damping isn't calculated, but taken as 0.1 eV. VASP smears the transitions by 0.24 eV, against 0.1 in our DFT code, so more of the lowest ones' absorption can show at 0.5 eV. VASP's usual k-meshes left some of the spectrum's values unsettled, so they are all from a denser run.", "The free electrons' plasma energy is 5.84 eV (5.6 across c and 6.2 along c). The mean ε₁ first rises through zero at 10.57 eV, but with an ε₂ of 2.8 that is too damped to count as a plasmon. With such a loss a zero counts only if its width is under a fifth of its energy, and this one's width is more than that energy. The mean ε has no plasmon up to 24 eV.", "The transitions between bands give a mean ε₂ of 91 at 0.5 eV, 29 at 1 eV, 19 at 2 eV, 15 at 3 eV and 6.2 at 5 eV. It is already over 1 at 0.3 eV, the lowest energy that is looked at, so no onset is given.", "At 633 nm (1.96 eV) the mean ε is −5.2 + 20i, so that −ε₁/ε₂ is 0.27, and a flat surface reflects 59%, as a mean over polarisations.", "It reflects 54% at 450 nm, 56% at 550 nm and 60% at 650 nm. In daylight that is a lightness L* of 80, with a* = 1 (red is positive and green negative) and b* = 3 (yellow is positive and blue negative), for a chroma of 3.", "An opaque piece absorbs 34% of sunlight (AM1.5G), and a free film 10 nm thick, with its ε averaged over directions, would pass 24% of daylight.", "A sphere of it in water, far smaller than the wavelength, has a cross-section for absorption, in μm² for each μm³, of 16 from 400 to 700 nm and 4.9 from 700 to 1350 nm, as means over photon energy. It has no strong, clear peak between 0.5 and 5 eV, but rises to 83 by 5 eV. The sphere's plasmon needs ε₁ near −3.5 and a small ε₂.", "From 800 to 2500 nm the transitions between bands give a mean ε₂ of 36. Within that range their ε₂ is 91 at 0.5 eV, 44 at 0.75 eV, 29 at 1 eV, 24 at 1.25 eV and 22 at 1.5 eV.", "Between 0.3 and 8 eV, ε₁ has opposite signs for two polarisations over no range that is 0.05 eV wide, so it isn't hyperbolic.", "These values are from the mean of the spectra on several k-meshes, whose plasma energies are 5.8, 5.8 and 5.9 eV."]}], "notes_on_the_results": {"notes": ["The free electrons' plasma energy is 6.10 eV (6.0 across c and 6.3 along c). The mean ε₁ first rises through zero at 10.63 eV, but with an ε₂ of 2.8 that is too damped to count as a plasmon. With such a loss a zero counts only if its width is under a fifth of its energy, and this one's width is 9.49 eV. The mean ε has no plasmon up to 24 eV.", "The mean ε₂ of the transitions between bands is already over 1 at 0.3 eV, the lowest energy that is looked at, so no onset is given.", "The absorption of a small sphere of it in water has no strong, clear peak between 0.5 and 5 eV, but rises to 84 μm² per μm³ by 5 eV. The sphere's plasmon needs ε₁ near −3.5 and a small ε₂."]}, "run_times": {"this_property": ["Our DFT code, r²SCAN single point with independent-particle optics (8 atoms, 10×10×10 k-mesh, 152 bands, k·p interpolation between the k-points, spin-polarised): 6.7 min on 4 vCPUs (Intel Xeon)."]}}